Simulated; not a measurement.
{"formula": "Zr2Ru3Ga2", "space_group": "C2/m", "property": "relaxed structure and formation energy", "method": {"name": "r²SCAN", "program": "dft", "known_error": "On alloys and other crystals with few anions or none in our tests, it missed measured formation enthalpies by 0.05 eV per atom and volumes by 1.5% on average. Its competing phases and elements may have used any of our builds. Put on one zero, their energies agreed within 0.13 meV per atom in nine of ten, but about one magnetic run in fifty ended in another state."}, "notes": ["A learned potential took the relaxation's first steps, and DFT finished it. No distortion of lower symmetry was looked for, except any that an order of spins or orbitals brings, so the crystal may be unstable against one.", "The hull is built from a list of measured and predicted phases of these elements, in the same method. Most of those were relaxed by a learned potential and then loosely by DFT, which in a few left the potential's cell as it was.", "In our tests the cohesive energies of 22 transition metals missed by 0.4 eV per atom on average, and a compound carries its elements' errors in proportion.", "The states at the Fermi level are averaged over about 0.1 eV.", "A label such as Ru1 counts that element's sites, in the structure's order.", "The formation energy is relative to ω-Zr (lower in r²SCAN than its usual form), hcp Ru and α-Ga.", "Our list of phases has no other structure of this formula, so none was compared."], "values": {"formation_energy_eV_per_atom": -0.563, "energy_above_hull_meV_per_atom": 85, "cohesive_energy_eV_per_atom": 5.7, "band_gap_eV": 0.0, "states_at_fermi_level_per_eV_per_atom": 0.55, "unenhanced_sommerfeld_coefficient_mJ_per_K2_per_mol_of_atoms": 1.3, "density_g_per_cm3": 9.07, "volume_Å3_per_atom": 16.35, "magnetic_order": "none", "dimensions_of_bonding": 3, "is_polar": false, "nearest_neighbours_Å": {"Ru–Ga": 2.51, "Zr–Ru": 2.7}, "neighbours": {"Zr": "7 Ru at 2.70 to 2.84 Å, 4 Ga (2 at 2.97, 1 at 3.02 and 1 at 3.11 Å) and 3 Zr (2 at 3.36 and 1 at 3.42 Å)", "Ru1": "2 Ga at 2.51 Å (180° apart), 6 Zr (2 at 2.82 and 4 at 2.83 Å) and 6 Ru (4 at 3.16 and 2 at 3.18 Å)", "Ru2": "4 Ga (1 at 2.54, 1 at 2.70 and 2 at 2.73 Å), 4 Zr (2 at 2.70, 1 at 2.74 and 1 at 2.84 Å) and 4 Ru (1 at 3.11, 2 at 3.16 and 1 at 3.18 Å)", "Ga": "5 Ru at 2.51 to 2.73 Å, 2 Ga at 2.66 Å and 4 Zr (2 at 2.97, 1 at 3.02 and 1 at 3.11 Å)"}, "lowest_mixture_of_other_formulas": [{"formula": "ZrRuGa", "space_group": "P-62m", "share_of_atoms": 0.429, "formation_energy_eV_per_atom": -0.709, "structure_is_by_analogy": true}, {"formula": "ZrRu3Ga2", "space_group": "P-3m1", "share_of_atoms": 0.343, "formation_energy_eV_per_atom": -0.549, "structure_is_by_analogy": true}, {"formula": "Zr3Ru4Ga", "space_group": "R-3m", "share_of_atoms": 0.229, "formation_energy_eV_per_atom": -0.683, "structure_is_by_analogy": true}], "energy_above_that_mixture_meV_per_atom": 85}, "structure": {"cell": {"a": 7.904, "b": 4.515, "c": 7.479, "beta": 120.97}, "sites": [["Zr", "4i", 0.2501, 0, 0.8338], ["Ru", "2a", 0, 0, 0], ["Ru", "4i", 0.4692, 0, 0.2771], ["Ga", "4i", 0.1952, 0, 0.3906]], "relaxed_in": "r²SCAN", "before_relaxation": {"source": "a calculated one from the Alexandria database", "space_group": "C2/m", "cell": {"a": 7.94, "b": 4.56, "c": 7.532, "beta": 120.8}, "sites": [["Zr", "4i", 0.2509, 0, 0.8349], ["Ru", "2a", 0, 0, 0], ["Ru", "4i", 0.4685, 0, 0.2766], ["Ga", "4i", 0.1932, 0, 0.3905]]}}, "notes_on_the_results": {"notes": ["No lower state came from starting with parallel or opposed spins."]}, "run_times": {"relaxation_and_ground_state": ["The learned potential PET-MAD, first guess at the structure, which DFT may not use (7 atoms): 15 s on 4 vCPUs (AMD EPYC).", "r²SCAN single point, 11 runs (7 atoms): from 8 s (320 k-points, light settings) to 26 s (320 k-points, spin-polarised, light settings) on 4 vCPUs, summing to 2.6 min.", "r²SCAN single point, 4 runs (14 atoms, spin-polarised, light settings): from 11 s (162 k-points) to 14 s (160 k-points) on 16 vCPUs (AMD EPYC), summing to 52 s.", "r²SCAN relaxation (7 atoms, 320 k-points, 6 steps): 9 s on 16 vCPUs (AMD EPYC).", "r²SCAN single point with band energies (7 atoms, 405 k-points, bands at 516 k-points): 9 s on 16 vCPUs (AMD EPYC).", "Together these used 30 vCPU-minutes."]}}